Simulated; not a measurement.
{"formula": "Ba8RhPt2Ag", "space_group": "P2/m", "property": "relaxed structure and formation energy", "method": {"name": "r²SCAN", "program": "our DFT code", "known_error": "On alloys and other crystals with few anions or none in our tests, it missed measured formation enthalpies by 0.05 eV per atom and volumes by 1.5% on average. Its competing phases and elements may have used any of our builds. Put on one zero, their energies agreed within 0.13 meV per atom in nine of ten, but about one magnetic run in fifty ended in another state."}, "notes": ["A learned potential took the relaxation's first steps, and DFT finished it. No distortion of lower symmetry was looked for, except any that an order of spins or orbitals brings, so the crystal may be unstable against one.", "The values with spin–orbit coupling rest on a further run, with no atom moved. All the others leave it out. In our tests on six compounds, our DFT code and VASP differed by 0.01 eV per atom on average in the coupling's effect on the formation energy.", "The hull is built from a list of measured and predicted phases of these elements, in the same method. Most of those were relaxed by a learned potential and then loosely by DFT, which in a few left the potential's cell as it was.", "In our tests the cohesive energies of 22 transition metals missed by 0.4 eV per atom on average, and a compound carries its elements' errors in proportion.", "The states at the Fermi level are averaged over about 0.1 eV.", "A label such as Ba1 counts that element's sites, in the structure's order.", "The formation energy is relative to bcc Ba, fcc Rh, fcc Pt and fcc Ag.", "Our list of phases has no other structure of this formula, so none was compared."], "values": {"formation_energy_eV_per_atom": -0.463, "energy_above_hull_meV_per_atom": 18, "cohesive_energy_eV_per_atom": 3.46, "band_gap_eV": 0.0, "states_at_fermi_level_per_eV_per_atom": 0.35, "unenhanced_sommerfeld_coefficient_mJ_per_K2_per_mol_of_atoms": 0.81, "density_g_per_cm3": 5.25, "volume_Å3_per_atom": 44.76, "magnetic_order": "none", "formation_energy_with_spin_orbit_eV_per_atom": -0.438, "band_gap_with_spin_orbit_eV": 0.0, "states_at_fermi_level_with_spin_orbit_per_eV_per_atom": 0.35, "dimensions_of_bonding": 3, "is_polar": false, "nearest_neighbours_Å": {"Ba–Rh": 3.07, "Ba–Pt": 3.13, "Ba–Ag": 3.32}, "neighbours": {"Ba1": "1 Rh at 3.16 Å and 2 Pt at 3.20 Å", "Ba2": "2 Pt at 3.13 Å and 1 Ag at 3.38 Å", "Ba3": "1 Rh at 3.07 Å, 1 Pt at 3.16 Å and 1 Ag at 3.32 Å", "Rh": "6 Ba (4 at 3.07 and 2 at 3.16 Å) [octahedron]", "Pt": "6 Ba (2 at 3.13, 2 at 3.16 and 2 at 3.20 Å) [octahedron, angles 80 to 95°]", "Ag": "6 Ba (4 at 3.32 and 2 at 3.38 Å) [octahedron, angles 82 to 98°]"}, "lowest_mixture_of_other_formulas": [{"formula": "Ba2Pt", "space_group": "R-3m", "share_of_atoms": 0.5, "formation_energy_eV_per_atom": -0.723, "structure_is_from": "Alexandria"}, {"formula": "Ba3Rh", "space_group": "C2/m", "share_of_atoms": 0.333, "formation_energy_eV_per_atom": -0.224, "structure_is_by_analogy": true}, {"formula": "BaAg", "space_group": "Pnma", "share_of_atoms": 0.167, "formation_energy_eV_per_atom": -0.267, "structure_is_from": "the Materials Project"}], "energy_above_that_mixture_meV_per_atom": 18}, "structure": {"cell": {"a": 7.547, "b": 9.357, "c": 7.605, "beta": 90.74}, "sites": [["Ba", "2m", 0.28, 0, 0.6944], ["Ba", "2n", 0.3004, 0.5, 0.6741], ["Ba", "4o", 0.2165, 0.2321, 0.1909], ["Rh", "1a", 0, 0, 0], ["Pt", "2l", 0.5, 0.245, 0.5], ["Ag", "1b", 0, 0.5, 0]], "relaxed_in": "r²SCAN", "before_relaxation": {"source": "a calculated one from the Alexandria database", "space_group": "P2/m", "cell": {"a": 7.529, "b": 9.437, "c": 7.69, "beta": 90.55}, "sites": [["Ba", "2m", 0.267, 0, 0.68], ["Ba", "2n", 0.2858, 0.5, 0.6619], ["Ba", "4o", 0.231, 0.2331, 0.178], ["Rh", "1a", 0, 0, 0], ["Pt", "2l", 0.5, 0.2452, 0.5], ["Ag", "1b", 0, 0.5, 0]]}}, "notes_on_the_results": {"notes": ["No lower state came from starting with parallel spins."]}, "run_times": {"relaxation_and_ground_state": ["The learned potential PET-MAD, first guess at the structure, which DFT may not use (12 atoms): 15 s on 4 vCPUs (AMD EPYC).", "Our DFT code, r²SCAN single point, 2 runs (12 atoms): 23 s (72 k-points, light settings) and 67 s (3×3×3 k-mesh, spin-polarised) on 4 vCPUs (AMD EPYC).", "Our DFT code, r²SCAN single point, 2 runs (12 atoms, 72 k-points, spin-polarised, light settings): 19 to 22 s each on 16 vCPUs (AMD EPYC).", "Our DFT code, r²SCAN relaxation, 3 runs (12 atoms): from 14 s (72 k-points, 2 steps) to 36 s (72 k-points, 9 steps) on 16 vCPUs (AMD EPYC), summing to 72 s.", "Our DFT code, r²SCAN single point with band energies (12 atoms, 90 k-points, bands at 161 k-points): 27 s on 16 vCPUs (AMD EPYC).", "Our DFT code, r²SCAN single point with density of states (12 atoms, 32 k-points, 256-point k-mesh for the density of states): 18 s on 16 vCPUs (AMD EPYC).", "Our DFT code, r²SCAN+SOC single point with density of states (12 atoms, 32 k-points, 256-point k-mesh for the density of states): 78 s on 16 vCPUs (AMD EPYC).", "Together these used 70 vCPU-minutes."]}}